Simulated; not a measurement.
{"formula": "CaMg4Pt2", "space_group": "P4_2/mnm", "property": "optical response and colour of a metal", "method": {"name": "r²SCAN", "program": "dft", "known_error": "In our tests on 21 metals, its reflectance near 633 nm missed the measured one by 4 percentage points in the median, but by 19 to 28 in copper, TiN and AuAl₂, and in an earlier test by 38 in VN."}, "notes": ["The spectrum is that of independent particles, without local fields or spin–orbit coupling. The free electrons' damping isn't calculated, but taken as 0.1 eV. The transitions between bands are smeared by 0.1 eV, and their lifetimes, which would smooth peaks and dips, are left out.", "A reflectance is a flat surface's at normal incidence, and the colour is that of its mirror reflection in daylight. They and ε are means over polarisations. The film is free-standing and has that mean ε, and the sunlight is AM1.5G. The sphere is far smaller than the wavelength, and a value for a range is a mean over photon energy.", "The lowest plasmon is taken as the first energy at which ε₁ rises through zero with an ε₂ under 2, or under 5 if that zero is sharp. The strongest peak of energy loss can lie far higher."], "structure": {"cell": {"a": 8.132, "c": 4.351}, "sites": [["Ca", "2a", 0, 0, 0], ["Mg", "8i", 0.168, 0.585, 0], ["Pt", "4f", 0.2689, 0.2689, 0]], "relaxed_in": "r²SCAN", "starting_structure": "a calculated one from the Alexandria database"}, "values": {"unscreened_plasma_energy_of_free_electrons_eV": 5.08, "least_unscreened_plasma_energy_over_polarisations_eV": 4.83, "polarisation_of_plasmon_and_onset": "along c", "lowest_plasmon_eV": 7.92, "interband_onset_eV": null, "reflectance_percent": {"450 nm": 60, "550 nm": 69, "633 nm": 69, "650 nm": 69}, "permittivity_at_633_nm": {"ε1": -12, "ε2": 16}, "interband_ε2": {"0.5 eV": 40, "0.75 eV": 24, "1 eV": 45, "1.25 eV": 36, "1.5 eV": 21, "2 eV": 15, "3 eV": 6.7, "5 eV": 3.2}, "plasmonic_quality_−ε1/ε2_at_633_nm": 0.78, "colour_CIELAB": {"L*": 86, "a*": -3, "b*": 7, "C*": 8}, "sunlight_absorbed_by_an_opaque_piece_percent": 31, "daylight_through_a_10_nm_film_percent": 31, "width_of_hyperbolic_range_eV": 0.0, "absorption_of_a_small_sphere_in_water_um2_per_um3": {"400 to 700 nm": 25, "700 to 1350 nm": 4.2}, "mean_interband_ε2_from_800_to_2500_nm": 33}, "ground_state": {"method": "r²SCAN", "program": "dft", "energy_above_hull_meV_per_atom": 45, "magnetic_order": "none"}, "notes_on_the_results": {"notes": ["The free electrons' plasma energy is 5.08 eV (4.8 across c and 5.5 along c). The plasmon is given for light polarised along c, where the crystal conducts best. That polarisation's ε₁ first rises through zero at 0.93 eV, but with an ε₂ of 34 that is too damped to count as a plasmon. The lowest zero that is sharp, or has little loss, is the plasmon at 7.92 eV. By axis, the lowest plasmons are: none under 8 eV across c and 7.92 eV (a zero at 0.93 eV is too damped) along c.", "Up to 8 eV, the mean ε₂ of the transitions between bands has a local peak of 51 at 1.1 eV. For light polarised along c, the ε₂ of the transitions between bands is already over 1 at 0.3 eV, the lowest energy that is looked at, so no onset is given. A clear window, in which it stays under 1 just above the plasmon, is looked for only where the plasmon lies under 5 eV.", "At 633 nm, depending on the polarisation, it reflects 66% across c and 73% along c, a contrast of 7 points.", "The absorption of a small sphere of it in water has no strong, clear peak between 0.5 and 5 eV, but rises to 136 μm² per μm³ by 5 eV. The sphere's plasmon needs ε₁ near −3.5 and a small ε₂.", "From 0.93 eV to 1.07 eV, ε₁ is negative for one polarisation and positive for another, and that is the widest of several such stretches. But to count as hyperbolic it has to be larger in size than ε₂ in both, and no such range is 0.05 eV wide. Within that stretch it comes nearest at 1.00 eV, where ε is −11 + 48i across c and 7.0 + 46i along c."]}, "run_times": {"this_property": ["r²SCAN single point with independent-particle optics (14 atoms, 216 k-points, 201 bands, k·p interpolation between the k-points): 3.8 min on 4 vCPUs (Intel Xeon)."]}}